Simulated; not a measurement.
{"formula": "NaNpSnBr6", "space_group": "P-31c", "property": "magnetic ground state among collinear orders", "method": {"name": "r²SCAN+U (U = 1 eV on Np)", "program": "dft", "known_error": "Our tests don't give its error for the magnetic order of a compound of Np or Pu, and it can choose the wrong order, or give one to a crystal that really has none."}, "notes": ["The moments are spins alone, and a site's is that within a sphere whose radius is about 0.4 of its atom's shortest bond.", "The values with spin–orbit coupling rest on a further run, with no atom moved and the spins started along c. All the others leave it out. A small change in an actinide's spin doesn't show that the coupling matters little.", "The moments on neptunium are the spins alone, without the orbital moment, which opposes the spin and is usually as large or larger. The real moments on neptunium, and their order, may be quite different, or they may vanish.", "With spin–orbit coupling a gap in r²SCAN+U is usually too narrow, so it needn't be nearer the real one than the gap without."], "caution": "Some of these results are doubtful; see the notes after them.", "structure": {"cell": {"a": 7.344, "c": 13.192}, "sites": [["Na", "2c", "1/3", "2/3", 0.25], ["Np", "2d", "2/3", "1/3", 0.25], ["Sn", "2b", 0, 0, 0], ["Br", "12i", 0.0052, 0.3448, 0.6239]], "relaxed_in": "r²SCAN+U (U = 1 eV on Np)", "starting_structure": "a calculated one from the Alexandria database"}, "values": {"magnetic_order": "ferromagnetic", "kind_of_order_is_decided_in_this_method": false, "net_moment_μB_per_formula_unit": 4.0, "magnetisation_T": 0.15, "site_moments_μB": {"Np": 3.77}, "with_spin_orbit": {"sizes_of_spin_moments_μB": {"Np": 3.64}, "net_spin_moment_μB_per_formula_unit": 3.88}, "without_it_on_the_same_k_points": {"sizes_of_spin_moments_μB": {"Np": 3.77}, "net_spin_moment_μB_per_formula_unit": 4.0}, "list_of_orders": [{"order": "parallel spins", "energy_meV_per_magnetic_atom": 0}, {"order": "spins opposed in 2/3 of the Np–Np pairs at 7.34 Å and 2/3 at 7.84 Å", "energy_meV_per_magnetic_atom": 0.1}, {"order": "spins opposed in none of the Np–Np pairs at 7.34 Å and half at 7.84 Å", "energy_meV_per_magnetic_atom": 0.1}, {"order": "spins opposed in 2/3 of the Np–Np pairs at 7.34 Å and half at 7.84 Å", "energy_meV_per_magnetic_atom": 0.1}]}, "ground_state": {"method": "r²SCAN+U", "program": "dft", "energy_above_hull_meV_per_atom": 42}, "notes_on_the_results": {"notes": ["By their coarse meshes of k-points, the list's energies can be several meV off.", "The magnetic order is undecided, since the lowest states are too close to rank with confidence. One of them has opposed spins and no net moment, and the values are for another. The spins lie 7.3 Å or more apart and hardly couple, so they would be paramagnetic at all but the lowest temperatures.", "This is the lowest state found from six collinear starts. The list's distances and energies, per Np, are from rougher runs with fewer k-points, on the structure relaxed from parallel spins. The gap depends on the order: in r²SCAN+U and on the same k-points, another state, with opposed spins and no net moment, has a gap that is 0.11 eV wider. In the rougher runs, an opposed order at +0.2 meV per Np has a gap in r²SCAN+U that is 0.18 eV wider than parallel spins'. The list leaves out further states, from +0.2 up.", "The electrons with a U may settle in several states, and this is the lowest that a search found in this cell."]}}